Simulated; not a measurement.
{"formula": "K2SrP4O12", "space_group": "I-4", "property": "point defect", "of": {"defect": "N on O's site", "site": ["O", "8g", 0.0535, 0.8045, 0.5651]}, "method": {"name": "HSE06 supercell at one k-point, with the atoms held where r²SCAN left them after a search in PBEsol, and corrected for its size", "program": "VASP 6.6.1, with our DFT code for the band gap and the permittivities, and pydefect 0.10.1 for the correction", "known_error": "Only two deep acceptors' levels were checked, which were 0.06 and 0.13 eV deeper than measured."}, "notes": ["Only the nearest neighbours are listed, so longer bonds may be left out.", "The remaining notes are on the crystal's structure and ground state.", "The gap in r²SCAN is typically 20 to 30% too narrow, by our tests."], "caution": "Some of these results are doubtful; see the notes after them.", "values": {"host_band_gap_eV": 7.64, "stable_charges": [1, 0, -1], "transition_levels": [{"charges": "+1/0", "above_valence_band_eV": 0.17, "below_conduction_band_eV": 7.47}, {"charges": "0/-1", "above_valence_band_eV": 2.73, "below_conduction_band_eV": 4.92}]}, "structure": {"cell": {"a": 7.441, "c": 10.164}, "sites": [["K", "4e", 0, 0, 0.1737], ["Sr", "2c", 0, 0.5, 0.25], ["P", "8g", 0.1586, 0.2193, 0.5338], ["O", "8g", 0.0535, 0.8045, 0.5651], ["O", "8g", 0.1134, 0.6926, 0.0415], ["O", "8g", 0.1887, 0.7521, 0.3369]], "relaxed_in": "r²SCAN", "starting_structure": "a measured one from the Crystallography Open Database"}, "ground_state": {"method": "r²SCAN", "program": "our DFT code", "energy_above_hull_meV_per_atom": 0, "magnetic_order": "none"}, "notes_on_the_results": {"notes": ["Charges from +1 to −1 were calculated, in a supercell of 76 atoms whose images lie 10.5 Å apart. There, at one k-point, VASP relaxed nine defect structures with PBEsol, and then, with r²SCAN, the best at each charge that the defect held. A relaxation stops, often at its first step in the second functional, once it is predicted to gain under 4 meV more in the first or 8 meV in the second, and that gain is counted. One that runs out of steps may have up to 50 meV left. The size correction (after Kumagai and Oba) uses a static permittivity of 5.5 to 6.1 by axis. Of three sites it is on the one that is lowest at a charge of −1, by 1.65 and 1.66 eV in PBEsol. Its other charges were started only there, and on another site its levels may differ.", "VASP then ran HSE06 on three of the defect's structures and on the perfect cell, with the atoms held. Those are the states that were stable in r²SCAN or might become so, and the hybrid hasn't tested any other charge. The valence-band top is the perfect cell's highest level, moved by r²SCAN's step from its k-point to the true top, and the gap of 7.6 eV is HSE06's by our DFT code.", "As the Fermi level rises through the gap, the defect's charge goes from +1 to 0, then −1. (+1/0) lies 0.17 eV above the valence-band top and 7.47 eV below the conduction-band bottom. (0/−1) lies 2.73 eV above the valence-band top and 4.92 eV below the conduction-band bottom.", "Counting from the valence-band top, the study from r²SCAN's energies, in the same gap, has (+1/0) at 0.58 eV; (0/−1) at 2.86 eV.", "At a charge of −1, it has 2 P at 1.58 Å, where O had 2 P at 1.62 Å. At a charge of 0, with one unpaired electron and 62% of the atoms' spin on one N, it has 2 P at 1.64 Å, where O had 2 P at 1.62 Å, and lies 0.3 Å off the site. At a charge of +1, it has 2 P at 1.65 Å, where O had 2 P at 1.62 Å, and lies 0.5 Å off the site.", "At a charge of +1, HSE06 leaves a force of 1.2 eV/Å, net of any in the perfect cell, on an atom, so that state might gain up to some tenths of an eV by relaxing.", "In the study in r²SCAN, the last hole at a charge of +1 is bound hardly more deeply, if at all, than one that traps itself in the perfect crystal, which gains 1.27 eV with its self-interaction avoided. So it may belong or pass to the host, and that charge may not be stable. HSE06 often makes so wide a gap too narrow, by a few tenths of an eV or, in the widest, by over 2 eV, so levels may lie further from one edge or both than is given, and one just inside the true gap may be missed."]}, "run_times": {"this_property": ["Our DFT code, r²SCAN single point (19 atoms, 45 k-points): 7 s on 4 vCPUs (Intel Xeon).", "Our DFT code, HSE06 single point with band energies (19 atoms, 16 k-points, bands at 1 k-point): 42 s on 16 vCPUs (Intel Xeon).", "Our DFT code, r²SCAN single point with band energies (19 atoms, 4×4×4 k-mesh, bands at 4 k-points): 13 s on 4 vCPUs (Intel Xeon).", "Our DFT code, r²SCAN DFPT Γ-point phonons, permittivity and Born charges with their ground state (19 atoms, 45 k-points): 7.2 min on 16 vCPUs (Intel Xeon).", "pydefect, finite-size charge corrections, 10 runs: 2 to 4 s each on 4 vCPUs (AMD EPYC), summing to 25 s.", "Its runs, timed or not, include those on the perfect crystal, and the semilocal search for the defect's structures."]}}